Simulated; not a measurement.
{"formula": "BiCo2F9", "space_group": "C2", "property": "a calculation that gave no result", "of": {"calculation": "piezoelectricity"}, "method": {"name": "piezoelectricity, for the crystal as relaxed in r²SCAN+U (U = 2.3 eV on Co)", "program": "dft"}, "notes": ["Perturbation theory here doesn't take r²SCAN+U with spin. So this calculation moves atoms for the vibrations and the Born charges, and takes the electronic permittivity from HSE06, or failing that from PBEsol. It also repeats the whole in PBEsol, for comparison.", "The remaining notes are on the crystal's structure and ground state.", "In our tests on five chlorides and bromides, the gap in r²SCAN with a U was up to 1.5 eV too narrow. We have tested no fluoride, whose gap may be several eV too narrow.", "r²SCAN+U can choose the wrong magnetic order, or give one to a crystal that really has none.", "With a U, an order of the d orbitals can distort a crystal far more than it really does."], "caution": "The crystal's structure or ground state is in some doubt; see the notes after the results.", "structure": {"cell": {"a": 8.575, "b": 5.222, "c": 7.346, "beta": 90.66}, "sites": [["Bi", "2a", 0, 0, 0], ["Co", "4c", 0.1688, 0.4986, 0.3539], ["F", "2b", 0, 0.6259, 0.5], ["F", "4c", 0.0213, 0.3375, 0.2079], ["F", "4c", 0.1612, 0.7841, 0.1806], ["F", "4c", 0.1749, 0.8499, 0.8032], ["F", "4c", 0.1907, 0.1859, 0.5063]], "relaxed_in": "r²SCAN+U (U = 2.3 eV on Co)", "starting_structure": "a calculated one, made by putting other elements into a structure from the Materials Project or the Crystallography Open Database and relaxing it with the learned potential PET-OMat"}, "ground_state": {"method": "r²SCAN+U", "program": "dft", "energy_above_hull_meV_per_atom": 44, "magnetic_order": "antiferromagnetic"}, "notes_on_the_results": {"notes": ["Under a small strain the magnetic atoms' orbitals changed their filling, so the response couldn't be followed.", "The remaining notes are on the crystal's structure and ground state.", "The crystal's relaxation began in space group P321 with 12 atoms in the primitive cell, and didn't keep that symmetry."]}, "run_times": {"this_calculation": ["r²SCAN+U finite-difference Γ-point phonons with their ground state (12 atoms, 96 k-points, spin-polarised): 13 min on 16 vCPUs (AMD EPYC).", "r²SCAN+U single point with Berry-phase polarisation, 45 runs (12 atoms, spin-polarised): from 18 s to 73 s (both of those: 144 k-points) on 16 vCPUs, summing to 24 min.", "HSE06 single point (12 atoms, 30 k-points, spin-polarised): 7.6 min on 16 vCPUs (Intel Xeon).", "HSE06 DFPT permittivity and Born charges with their ground state (12 atoms, 30 k-points, further k-points of its own for the field's response, spin-polarised): 7.1 min on 16 vCPUs (AMD EPYC).", "Together these used 14 vCPU-hours."]}}